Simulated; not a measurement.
{"formula": "LiAl(CN2)2", "space_group": "Pbcn", "property": "orbital make-up of the electronic states", "method": {"name": "r²SCAN, with Löwdin's projections of the states", "program": "our DFT code", "known_error": "In our tests on 61 crystals, our DFT code and VASP agreed within 0.05 eV on a centre and 1 point on a share nine times in ten, but another choice of orbitals often changes a share by 10 to 60% of itself, and typically moves a centre by 0.1 eV, or by 0.3 for an early metal's d and 0.7 for a metal's p."}, "notes": ["Our DFT code projects the states on free atoms' orbitals, made orthogonal by Löwdin's method, and our own script averages over energy, so counts and shares are approximate.", "A shell's centre is the mean energy of the middle 80% of its filled states, over all its element's atoms, and its marks are the means around their 10% and 90% points. Its count includes its share of the bonds, so a formally empty shell has one too.", "What a shell has below the lowest energy that is counted, as in the 2s bands of N, O and F, is left out, so its count can be short.", "Energies are from the valence-band top, and states are counted down to −12 eV. A shell may have gaps between its marks, so its centre is a mean and needn't be a level. Weight in a distant band can pull a mark far out, and the centre too.", "The shares of the highest filled and the lowest empty state are means over any states that are degenerate with them. Those within 0.3 eV can differ, since a flatter band nearby can outweigh that state.", "The rest of the states lies in shells that aren't named, such as most elements' outer s, or in no orbital, as between the atoms. Most metals' empty p shells aren't projected on, so their neighbours' counts and shares take in part of that weight.", "The remaining notes are on the crystal's structure and ground state.", "The gap in r²SCAN is typically 20 to 30% too narrow, by our tests."], "values": {"filled_shells": {"Al 3p": {"electrons_per_atom": 1.0, "centre_eV": -6.05, "lower_mark_eV": -8.3, "upper_mark_eV": -2.1}, "C 2p": {"electrons_per_atom": 1.9, "centre_eV": -5.03, "lower_mark_eV": -6.7, "upper_mark_eV": -3.6}, "N 2p": {"electrons_per_atom": 4.1, "centre_eV": -3.74, "lower_mark_eV": -7.5, "upper_mark_eV": -0.6}}, "shares_within_0.3_eV_of_the_valence_band_top_percent": {"N 2p": 97, "C 2p": 1, "the rest": 2}, "shares_within_0.3_eV_of_the_conduction_band_bottom_percent": {"C 2p": 46, "N 2p": 28, "Al 3p": 2, "the rest": 24}, "shares_of_the_highest_filled_state_percent": {"N 2p": 97, "C 2p": 1, "the rest": 2}, "shares_of_the_lowest_empty_state_percent": {"C 2p": 46, "N 2p": 27, "Al 3p": 1, "the rest": 26}}, "structure": {"cell": {"a": 9.17, "b": 6.406, "c": 5.381}, "sites": [["Li", "4c", 0, 0.1177, 0.25], ["Al", "4c", 0, 0.6216, 0.25], ["C", "8d", 0.2464, 0.3697, 0.088], ["N", "8d", 0.1138, 0.3986, 0.0659], ["N", "8d", 0.1238, 0.1549, 0.6081]], "relaxed_in": "r²SCAN", "starting_structure": "a calculated one from the Materials Project"}, "ground_state": {"method": "r²SCAN", "program": "our DFT code", "energy_above_hull_meV_per_atom": 0, "magnetic_order": "none"}, "run_times": {"this_property": ["Our DFT code, r²SCAN single point with density of states (32 atoms, 60 k-points, 594-point k-mesh for the density of states): 24 s on 16 vCPUs (AMD EPYC)."]}}